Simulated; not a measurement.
{"formula": "Hf4PdGa", "space_group": "P4/mcc", "property": "relaxed structure and formation energy", "method": {"name": "r²SCAN", "program": "dft", "known_error": "On alloys and other crystals with few anions or none in our tests, it missed measured formation enthalpies by 0.05 eV per atom and volumes by 1.5% on average. Its competing phases and elements may have used any of our builds. Put on one zero, their energies agreed within 0.13 meV per atom in nine of ten, but about one magnetic run in fifty ended in another state."}, "notes": ["A learned potential took the relaxation's first steps, and DFT finished it. No distortion of lower symmetry was looked for, except any that an order of spins or orbitals brings, so the crystal may be unstable against one.", "The values with spin–orbit coupling rest on a further run, with no atom moved and the spins started along c. All the others leave it out.", "The hull is built from a list of measured and predicted phases of these elements, in the same method. Most of those were relaxed by a learned potential and then loosely by DFT, which in a few left the potential's cell as it was.", "In our tests the cohesive energies of 22 transition metals missed by 0.4 eV per atom on average, and a compound carries its elements' errors in proportion.", "The states at the Fermi level are averaged over about 0.1 eV.", "The formation energy is relative to hcp Hf, fcc Pd (ferromagnetic in r²SCAN, unlike the real metal; the moments lower that metal by about 10 meV per Pd atom) and α-Ga.", "Our list of phases has no other structure of this formula, so none was compared."], "caution": "Some of these results are doubtful; see the notes after them.", "values": {"formation_energy_eV_per_atom": -0.453, "energy_above_hull_meV_per_atom": 37, "cohesive_energy_eV_per_atom": 5.85, "band_gap_eV": 0.0, "states_at_fermi_level_per_eV_per_atom": 0.65, "unenhanced_sommerfeld_coefficient_mJ_per_K2_per_mol_of_atoms": 1.54, "density_g_per_cm3": 12.58, "volume_Å3_per_atom": 19.59, "magnetic_order": "antiferromagnetic", "kind_of_order_is_decided_in_this_method": true, "net_moment_μB_per_formula_unit": 0.0, "formation_energy_with_spin_orbit_eV_per_atom": -0.454, "band_gap_with_spin_orbit_eV": 0.0, "states_at_fermi_level_with_spin_orbit_per_eV_per_atom": 0.67, "dimensions_of_bonding": 3, "is_polar": false, "nearest_neighbours_Å": {"Ga–Ga": 2.66, "Pd–Pd": 2.66, "Hf–Pd": 2.84}, "neighbours": {"Hf": "2 Pd at 2.84 Å, 2 Ga at 2.84 Å and 11 Hf at 2.95 to 3.55 Å", "Pd": "2 Pd at 2.66 Å and 8 Hf at 2.84 Å", "Ga": "2 Ga at 2.66 Å and 8 Hf at 2.84 Å"}, "lowest_mixture_of_other_formulas": [{"formula": "Hf2Ga", "space_group": "I4/mcm", "share_of_atoms": 0.5, "formation_energy_eV_per_atom": -0.466, "structure_is_from": "the Materials Project"}, {"formula": "Hf2Pd", "space_group": "I4/mmm", "share_of_atoms": 0.5, "formation_energy_eV_per_atom": -0.514, "structure_is_from": "the Materials Project"}], "energy_above_that_mixture_meV_per_atom": 37}, "structure": {"cell": {"a": 6.652, "c": 5.313}, "sites": [["Hf", "8m", 0.1567, 0.3432, 0], ["Pd", "2a", 0, 0, 0.25], ["Ga", "2c", 0.5, 0.5, 0.25]], "relaxed_in": "r²SCAN", "before_relaxation": {"source": "a calculated one from the Alexandria database", "space_group": "P4/mcc", "cell": {"a": 6.66, "c": 5.363}, "sites": [["Hf", "8m", 0.1571, 0.343, 0], ["Pd", "2a", 0, 0, 0.25], ["Ga", "2c", 0.5, 0.5, 0.25]]}}, "notes_on_the_results": {"notes": ["Only some starts reach its moments, and DFT often gives such a metal moments that the real one lacks, so this one's may not be real."]}, "run_times": {"relaxation_and_ground_state": ["The learned potential PET-MAD, first guess at the structure, which DFT may not use (12 atoms): 13 s on 4 vCPUs (AMD EPYC).", "r²SCAN single point, 10 runs (12 atoms): from 14 s (128 k-points, light settings) to 2.3 min (128 k-points, spin-polarised, light settings) on 4 vCPUs (Intel Xeon), summing to 9.7 min.", "r²SCAN single point, 3 runs (spin-polarised): from 10 s (24 atoms, 64 k-points, light settings) to 63 s (24 atoms, 192 k-points) on 16 vCPUs, summing to 1.9 min.", "r²SCAN relaxation, 3 runs (12 atoms): from 15 s (160 k-points, 5 steps) to 33 s (384 k-points, 4 steps) on 16 vCPUs (Intel Xeon), summing to 79 s.", "r²SCAN single point with band energies (24 atoms, 192 k-points, bands at 72 k-points, spin-polarised): 2.1 min on 16 vCPUs (Intel Xeon).", "r²SCAN single point with density of states (24 atoms, 54 k-points, 432-point k-mesh for the density of states, spin-polarised): 30 s on 16 vCPUs (AMD EPYC).", "r²SCAN+SOC single point with density of states (24 atoms, 54 k-points, 432-point k-mesh for the density of states): 6.0 min on 16 vCPUs (Intel Xeon).", "Together these used 3.8 vCPU-hours."]}}